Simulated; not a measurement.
{"material": "amorphous SiO₂/largely crystalline HfO₂ with an oxide layer of 75% Sr and 25% Te", "family": "dipole layers between amorphous silica and largely crystalline hafnia", "design": {"dopant": "Te", "codopant": "Sr", "share": 75}, "added_cations_1e14_per_cm2": {"Sr": 5.44, "Te": 1.81}, "method": "Learned potentials made this structure. NEP89 quenched the two films, and PET-MAD relaxed them, and then, with every mass set to 25 u, melted the middle of the stack at 5000 K, held it at 3200 K for 4.5 ps, cooled it to 1400 K in 9 ps and then to 100 K, and relaxed it. r²SCAN at 500 eV (PAW, Γ point, dipole correction) then relaxed it for up to 12 steps, towards 0.12 eV/Å. Atoms tagged 0 stayed where the potentials put them, and those tagged 2 moved as one body. The undoped stacks' and crystalline oxides' values were calculated beforehand in the DFT code, with the same PAW files. A threshold shift is the vacuum step of a blank, which is the same stack with a layer of HfO₂, less this stack's.", "check_against_measurements": "This method missed its check: for six elements, differences between mean shifts were 0.32 V off, where 0.25 was allowed and predicting no change gives 0.44. That supports a large change's direction, and not its size. The other quantities are unchecked. Measured with Sr alone, in other stacks: the most negative of five caps of unknown dose (Kirsch et al., Applied Physics Letters, 2008), whose shifts were 0.25 to 0.6 V in size (Sivasubramani et al., VLSI Symposium 2007). No measured shift was compared for Te.", "limits": "There is no silicon channel, gate metal or fixed charge, and the layer was put at the interface by hand. The potentials have no explicit long-range electrostatics. PET-MAD's energies favour large dipoles more than r²SCAN's do, so it probably exaggerates differences between layers. The slab's free faces can set its gap. The melt's height is fixed by an assumed volume for each oxide, which the added thickness mostly repeats.", "note": "This is one small glass. Its step scatters from glass to glass by 0.6 to 1.2 V, depending on the layer, so only the mean of many is a prediction. A state's shares are as the DFT code divides it among the atoms, and another division would give other shares.", "zero_of_the_shifts": "The blank only adds HfO₂ to HfO₂, which should shift nothing, yet its vacuum step lies 0.26 ± 0.05 V from that of the stack with no layer, for an unknown cause. So the zero of these shifts is unsure by about that much, and those from the blank were mostly more negative than the measured ones.", "threshold_shift_of_all_cells_V": {"mean": -1.175, "standard_error": 0.09, "cells": 128, "mean_from_the_stack_with_no_layer": -0.911}, "r2SCAN": {"vacuum_step_hafnia_less_silica_eV": -0.612, "slab_gap_eV": 3.937, "highest_filled_state_shares": {"O": 0.94, "Si": 0.0, "Hf": 0.04, "Te": 0.02, "Sr": 0.0}, "lowest_empty_state_shares": {"O": 0.44, "Si": 0.0, "Hf": 0.54, "Te": 0.0, "Sr": 0.02}, "threshold_shift_V": -1.165, "largest_force_left_eV_per_angstrom": 0.043, "dopants": {"Sr": {"effective_coordination_number": 5.6, "oxygen_bond_angstrom": 2.551, "share_of_its_oxygens_on_Si": 0.48, "share_of_its_oxygens_on_Hf": 0.52}, "Te": {"effective_coordination_number": 2.95, "oxygen_bond_angstrom": 1.891, "share_of_its_oxygens_on_Si": 0.0, "share_of_its_oxygens_on_Hf": 0.67}}, "Si_O_Si_bridges": 42, "oxygens_on_one_Si": 12, "O_O_bonds": 0}, "structure_from_the_learned_potentials": {"cell_angstrom": [10.5, 10.5, 29.0], "elements": "O O Si O Si Si Si O O O O Si O O O O O O O Si O Si O Si O Si Si O O Si O Si O O O O O Si O O Si O Si Si O O Si O O O O Si Si O O O Si O Si O O O O O O O O Si O Si Si O O O O O Hf O O Hf Hf Hf O O Hf O O O O O Hf O O Hf Hf Hf Hf O O O O O Hf O Hf O O O Hf O O O O O O O Hf Hf Hf Hf Hf O Hf Hf O O O O O O Hf O O Hf O O O Hf O O Hf O O O O O Te O O O O O O O Sr Sr Sr Sr Te Sr O Sr", "tags": "101011100100100101101010100100100100001110111010000001001110011101100010112121111111211222211212121111211221211222221111112121111111211112211111111111111111111111", "positions_angstrom": [[3.306, 1.354, 9.868], [4.858, 1.587, 7.499], [4.905, 6.752, 9.371], [4.294, 5.002, 6.577], [0.119, 2.374, 13.51], [3.023, 3.225, 13.283], [8.572, 6.465, 13.044], [9.667, 4.363, 5.981], [8.791, 8.791, 8.125], [1.348, 3.409, 13.055], [9.619, 6.216, 7.645], [8.195, 3.984, 6.602], [3.954, 5.742, 10.145], [8.882, 0.385, 5.03], [7.023, 5.058, 6.246], [9.135, 2.931, 13.735], [2.601, 3.229, 5.765], [10.042, 6.377, 12.337], [3.555, 4.086, 14.584], [2.325, 1.642, 5.866], [9.318, 10.208, 15.001], [7.65, 1.052, 5.876], [2.895, 6.832, 12.478], [9.894, 7.629, 8.381], [5.325, 8.608, 12.913], [5.708, 5.776, 6.834], [1.197, 8.036, 6.105], [0.7, 1.856, 14.927], [0.794, 8.129, 7.703], [0.125, 5.529, 6.551], [5.618, 7.767, 10.431], [8.999, 10.402, 8.13], [2.305, 1.253, 7.469], [3.595, 8.392, 15.105], [0.942, 1.291, 5.124], [7.701, 0.554, 7.428], [5.988, 5.991, 8.421], [3.509, 1.893, 8.376], [3.391, 1.681, 13.273], [7.643, 7.532, 12.265], [2.996, 5.662, 11.447], [0.524, 9.231, 5.253], [6.019, 7.466, 11.998], [10.457, 5.994, 10.815], [8.217, 0.201, 12.075], [8.339, 3.732, 8.199], [4.798, 4.352, 15.708], [3.242, 3.494, 8.386], [4.696, 9.592, 6.942], [5.389, 7.23, 6.172], [7.774, 2.646, 5.823], [4.857, 0.524, 6.241], [4.173, 8.086, 6.85], [7.007, 4.559, 10.493], [3.883, 7.493, 8.343], [3.593, 0.827, 5.257], [8.304, 3.869, 9.825], [9.673, 4.69, 10.238], [6.508, 4.5, 12.081], [1.544, 5.079, 7.211], [6.196, 0.616, 5.342], [10.494, 1.54, 11.968], [7.913, 4.979, 12.881], [10.127, 7.316, 9.946], [0.556, 6.672, 5.484], [9.444, 0.33, 9.649], [1.483, 5.472, 10.723], [10.387, 0.167, 5.61], [2.803, 8.039, 5.989], [2.924, 4.26, 6.98], [9.092, 1.053, 11.105], [10.269, 0.291, 7.22], [7.553, 2.659, 15.842], [8.28, 1.057, 21.212], [5.902, 4.493, 22.146], [2.378, 2.44, 16.974], [1.627, 6.24, 23.123], [4.862, 6.212, 20.644], [8.363, 5.164, 16.928], [1.402, 6.066, 19.065], [4.998, 6.238, 18.41], [3.644, 2.673, 18.42], [7.762, 2.889, 19.338], [8.396, 7.91, 21.181], [9.312, 0.991, 22.901], [6.114, 4.503, 18.312], [2.655, 1.095, 19.426], [5.901, 0.993, 22.154], [8.098, 2.741, 23.248], [2.957, 7.991, 23.084], [6.79, 6.246, 21.528], [4.212, 5.606, 16.59], [7.385, 0.38, 17.41], [1.628, 9.737, 23.127], [3.849, 7.976, 21.213], [6.791, 2.742, 21.528], [8.184, 4.324, 15.007], [8.097, 6.235, 23.243], [7.026, 6.53, 19.481], [8.617, 6.552, 14.648], [5.676, 7.918, 17.417], [9.022, 8.34, 17.291], [9.314, 4.492, 22.888], [1.43, 9.868, 13.484], [6.772, 2.345, 17.622], [2.953, 0.989, 23.074], [10.376, 2.733, 22.185], [3.755, 9.811, 17.725], [6.791, 9.743, 21.531], [8.297, 4.624, 21.089], [0.786, 8.038, 19.504], [8.096, 9.737, 23.254], [10.375, 6.239, 22.187], [10.375, 9.737, 22.196], [5.9, 7.993, 22.155], [0.588, 4.486, 23.961], [3.845, 4.47, 21.273], [3.794, 0.985, 21.224], [9.868, 6.607, 16.523], [8.081, 4.93, 18.918], [0.563, 3.18, 16.686], [0.645, 4.089, 18.556], [9.313, 7.991, 22.897], [9.218, 8.318, 19.34], [2.955, 4.493, 23.073], [3.291, 7.566, 19.176], [9.839, 10.19, 19.096], [2.459, 9.677, 21.211], [9.72, 6.274, 18.828], [1.303, 6.462, 17.156], [2.131, 9.579, 18.781], [4.84, 9.742, 20.474], [0.587, 0.991, 23.97], [5.762, 9.834, 18.217], [3.346, 4.634, 19.146], [3.359, 4.122, 11.936], [2.434, 2.797, 21.313], [1.626, 2.738, 23.121], [0.586, 7.986, 23.968], [7.196, 9.371, 19.591], [9.535, 10.435, 17.074], [2.356, 6.156, 21.219], [5.614, 10.169, 15.364], [4.827, 2.749, 20.602], [6.06, 3.123, 12.649], [4.905, 2.992, 16.635], [5.432, 8.33, 15.115], [5.628, 5.897, 12.282], [1.06, 10.044, 17.167], [6.176, 4.791, 15.03], [8.474, 2.445, 10.526], [9.751, 1.922, 17.401], [0.363, 7.849, 15.096], [5.24, 1.357, 18.512], [1.494, 2.961, 10.462], [2.341, 6.402, 14.838], [2.756, 0.317, 15.529], [10.266, 1.997, 19.782], [10.259, 9.098, 13.781], [7.048, 1.216, 13.868], [10.386, 4.702, 15.541], [3.368, 10.16, 11.937]]}, "structure_after_r2SCAN": {"cell_angstrom": [10.5, 10.5, 29.0], "elements": "O O Si O Si Si Si O O O O Si O O O O O O O Si O Si O Si O Si Si O O Si O Si O O O O O Si O O Si O Si Si O O Si O O O O Si Si O O O Si O Si O O O O O O O O Si O Si Si O O O O O Hf O O Hf Hf Hf O O Hf O O O O O Hf O O Hf Hf Hf Hf O O O O O Hf O Hf O O O Hf O O O O O O O Hf Hf Hf Hf Hf O Hf Hf O O O O O O Hf O O Hf O O O Hf O O Hf O O O O O Te O O O O O O O Sr Sr Sr Sr Te Sr O Sr", "tags": "101011100100100101101010100100100100001110111010000001001110011101100010112121111111211222211212121111211221211222221111112121111111211112211111111111111111111111", "positions_angstrom": [[3.273, 1.326, 9.847], [4.858, 1.587, 7.499], [4.877, 6.72, 9.36], [4.294, 5.002, 6.577], [0.089, 2.244, 13.432], [3.031, 3.057, 13.1], [8.506, 6.431, 12.938], [9.667, 4.363, 5.981], [8.791, 8.791, 8.125], [1.353, 3.184, 12.87], [9.619, 6.216, 7.645], [8.195, 3.984, 6.602], [3.898, 5.697, 10.071], [8.882, 0.385, 5.03], [7.023, 5.058, 6.246], [9.145, 2.899, 13.558], [2.601, 3.229, 5.765], [10.023, 6.354, 12.319], [3.488, 3.971, 14.381], [2.325, 1.642, 5.866], [9.316, 10.194, 14.77], [7.65, 1.052, 5.876], [2.802, 6.636, 12.424], [9.894, 7.629, 8.381], [5.286, 8.58, 12.865], [5.708, 5.776, 6.834], [1.197, 8.036, 6.105], [0.676, 1.803, 14.862], [0.794, 8.129, 7.703], [0.125, 5.529, 6.551], [5.557, 7.762, 10.394], [8.999, 10.402, 8.13], [2.305, 1.253, 7.469], [3.462, 8.224, 15.056], [0.942, 1.291, 5.124], [7.701, 0.554, 7.428], [5.988, 5.991, 8.421], [3.509, 1.893, 8.376], [3.464, 1.526, 13.172], [7.612, 7.494, 12.122], [2.934, 5.507, 11.353], [0.524, 9.231, 5.253], [5.972, 7.453, 11.953], [10.439, 6.003, 10.789], [7.937, 0.241, 11.892], [8.339, 3.732, 8.199], [4.712, 4.215, 15.505], [3.242, 3.494, 8.386], [4.696, 9.592, 6.942], [5.389, 7.23, 6.172], [7.774, 2.646, 5.823], [4.857, 0.524, 6.241], [4.173, 8.086, 6.85], [6.865, 4.385, 10.419], [3.883, 7.493, 8.343], [3.593, 0.827, 5.257], [8.261, 3.873, 9.813], [9.507, 4.846, 10.184], [6.431, 4.448, 12.021], [1.544, 5.079, 7.211], [6.196, 0.616, 5.342], [10.424, 1.284, 11.99], [7.882, 4.937, 12.722], [10.206, 7.367, 9.944], [0.556, 6.672, 5.484], [9.441, 0.305, 9.638], [1.407, 5.332, 10.645], [10.387, 0.167, 5.61], [2.803, 8.039, 5.989], [2.924, 4.26, 6.98], [9.015, 1.011, 11.083], [10.269, 0.291, 7.22], [7.479, 2.546, 15.565], [7.911, 0.998, 21.026], [5.555, 4.407, 21.96], [2.301, 2.533, 16.916], [1.28, 6.153, 22.936], [4.511, 6.123, 20.53], [8.148, 5.067, 16.767], [1.089, 6.073, 18.958], [4.71, 6.038, 18.316], [3.72, 2.635, 18.242], [7.781, 2.848, 19.024], [8.062, 7.848, 20.972], [8.966, 0.905, 22.714], [5.793, 4.247, 18.273], [2.616, 1.022, 19.188], [5.554, 0.906, 21.967], [7.752, 2.654, 23.061], [2.61, 7.905, 22.898], [6.443, 6.159, 21.341], [4.052, 5.399, 16.433], [7.402, 0.353, 17.13], [1.281, 9.65, 22.94], [3.55, 7.904, 21.076], [6.444, 2.656, 21.342], [8.096, 4.22, 14.811], [7.75, 6.149, 23.057], [6.645, 6.382, 19.294], [8.461, 6.529, 14.534], [5.445, 7.67, 17.201], [8.849, 8.345, 17.118], [8.967, 4.405, 22.701], [1.475, 9.746, 13.421], [6.776, 2.252, 17.386], [2.606, 0.903, 22.887], [10.029, 2.647, 21.998], [3.691, 9.74, 17.549], [6.444, 9.657, 21.345], [7.938, 4.537, 20.914], [0.531, 8.04, 19.336], [7.749, 9.651, 23.067], [10.028, 6.152, 22.001], [10.028, 9.651, 22.009], [5.553, 7.907, 21.968], [0.241, 4.4, 23.774], [3.494, 4.372, 21.095], [3.494, 0.883, 21.069], [9.648, 6.577, 16.383], [7.865, 4.873, 18.747], [0.478, 3.207, 16.606], [0.315, 4.118, 18.45], [8.966, 7.905, 22.71], [8.979, 8.366, 19.171], [2.608, 4.407, 22.886], [3.033, 7.503, 19.014], [9.602, 10.211, 18.905], [2.099, 9.628, 21.019], [9.416, 6.293, 18.685], [1.067, 6.411, 17.029], [2.069, 9.502, 18.626], [4.491, 9.641, 20.467], [0.24, 0.905, 23.783], [5.715, 9.763, 17.748], [3.12, 4.569, 18.978], [3.33, 3.949, 11.743], [2.078, 2.701, 21.125], [1.279, 2.652, 22.934], [0.239, 7.899, 23.781], [6.876, 9.31, 19.353], [9.488, 10.407, 16.862], [1.998, 6.044, 21.027], [5.694, 9.738, 15.536], [4.518, 2.658, 20.388], [6.015, 3.086, 12.65], [4.867, 2.811, 16.356], [5.262, 7.932, 15.164], [5.589, 5.867, 12.2], [0.987, 9.965, 17.037], [6.085, 4.746, 14.89], [8.694, 2.497, 10.49], [9.702, 1.881, 17.204], [0.217, 7.794, 14.951], [5.27, 1.233, 18.292], [1.312, 2.793, 10.364], [2.145, 6.248, 14.744], [2.678, 0.266, 15.434], [10.109, 1.968, 19.616], [10.268, 9.052, 13.613], [6.797, 1.008, 13.784], [10.238, 4.672, 15.406], [3.386, 9.996, 11.827]]}, "run_times": ["melt and quench of 2 cells with the learned potential PET-MAD, 64 runs (162 atoms): 2,706 to 5,179 s each on 4 vCPUs (AMD EPYC, Intel Xeon).", "r²SCAN relaxation, 128 runs (162 atoms): 121 to 1,333 s each on 16 vCPUs (AMD EPYC, Intel Xeon).", "HSE06 single point, 4 runs (162 atoms): 609 to 1,243 s each on 16 vCPUs (AMD EPYC, Intel Xeon)."]}